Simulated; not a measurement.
{"formula": "Na2CaNpO4", "space_group": "P2/m", "property": "relaxed structure and formation energy", "method": {"name": "r²SCAN+U (U = 1 eV on Np)", "program": "dft", "known_error": "On 18 oxides and halides of Np and Pu in our tests, each left out of the fit of its elements' energies, it missed measured formation enthalpies by 0.04 eV per atom on average, but, partly against estimated enthalpies, it put some halides 0.05 to 0.27 too low."}, "notes": ["A learned potential took the relaxation's first steps, and DFT finished it. No distortion of lower symmetry was looked for, except any that an order of spins or orbitals brings, so the crystal may be unstable against one.", "The values with spin–orbit coupling rest on a further run, with no atom moved and the spins started along c. All the others leave it out.", "The hull is built from a list of measured and predicted phases of these elements, in the same method. Most of those were relaxed by a learned potential and then loosely by DFT, which in a few left the potential's cell as it was.", "The energies of the metals with a U, and of O₂, F₂ and Cl₂, each have a shift that is fitted to measured formation enthalpies.", "A label such as Na1 counts that element's sites, in the structure's order.", "The formation energy is relative to bcc Na, fcc Ca, Np's fitted energy and O₂'s fitted energy.", "Our list of phases has no other structure of this formula, so none was compared.", "The moments on neptunium are the spins alone, without the orbital moment, which opposes the spin and is usually as large or larger. The real moments on neptunium, and their order, may be quite different, or they may vanish.", "Neptunium has no stable isotope, so this crystal is radioactive.", "The formation energy isn't corrected for spin–orbit coupling.", "In our tests on NpO₂ and PuO₂, the gap in r²SCAN+U was 0.9 to 1.4 eV too narrow (against the measured gaps in McCleskey et al., J. Appl. Phys. 113, 013515, 2013).", "r²SCAN+U can choose the wrong magnetic order, or give one to a crystal that really has none."], "caution": "Some of these results are doubtful; see the notes after them.", "structure": {"cell": {"a": 5.819, "b": 3.483, "c": 5.926, "beta": 109.18}, "sites": [["Na", "1a", 0, 0, 0], ["Na", "1f", 0, 0.5, 0.5], ["Ca", "1e", 0.5, 0.5, 0], ["Np", "1g", 0.5, 0, 0.5], ["O", "2m", 0.2872, 0, 0.7438], ["O", "2n", 0.2807, 0.5, 0.2723]], "relaxed_in": "r²SCAN+U (U = 1 eV on Np)", "before_relaxation": {"source": "a calculated one from the Alexandria database", "space_group": "P2/m", "cell": {"a": 5.908, "b": 3.471, "c": 5.952, "beta": 109.21}, "sites": [["Na", "1a", 0, 0, 0], ["Na", "1f", 0, 0.5, 0.5], ["Ca", "1e", 0.5, 0.5, 0], ["Np", "1g", 0.5, 0, 0.5], ["O", "2m", 0.2913, 0, 0.7384], ["O", "2n", 0.2814, 0.5, 0.2717]]}}, "values": {"formation_energy_eV_per_atom": -2.82, "energy_above_hull_meV_per_atom": 9, "band_gap_eV": 1.97, "gap_is_direct": false, "least_direct_gap_eV": 2.04, "density_g_per_cm3": 5.67, "volume_Å3_per_atom": 14.18, "magnetic_order": "ferromagnetic", "kind_of_order_is_decided_in_this_method": false, "net_moment_μB_per_formula_unit": 3.0, "band_gap_with_spin_orbit_eV": 1.99, "dimensions_of_bonding": 3, "is_polar": false, "nearest_neighbours_Å": {"Np–O": 2.19, "Ca–O": 2.36, "Na–O": 2.44}, "neighbours": {"Na1": "6 O (4 at 2.56 and 2 at 2.60 Å) [NaO₆ octahedron, angles 86 to 94°]", "Na2": "6 O (2 at 2.44 and 4 at 2.52 Å) [NaO₆ octahedron, angles 83 to 97°]", "Ca": "6 O (2 at 2.36 and 4 at 2.37 Å) [CaO₆ octahedron, angles 81 to 99°]", "Np": "6 O (2 at 2.19 and 4 at 2.31 Å) [NpO₆ octahedron, angles 82 to 98°]", "O1": "1 Np at 2.19 Å, 2 Ca at 2.37 Å and 3 Na (2 at 2.52 and 1 at 2.60 Å)", "O2": "2 Np at 2.31 Å, 1 Ca at 2.36 Å and 3 Na (1 at 2.44 and 2 at 2.56 Å)"}, "shortest_distances_of_other_pairs_Å": {"Na–Ca": 3.39, "Na–Np": 3.39, "Na–Na": 3.44, "Ca–Np": 3.44, "Ca–Ca": 3.48, "Np–Np": 3.48}, "lowest_mixture_of_other_formulas": [{"formula": "Na2NpO3", "space_group": "C2/m", "share_of_atoms": 0.75, "formation_energy_eV_per_atom": -2.675, "structure_is_from": "Alexandria"}, {"formula": "CaO", "space_group": "Fm-3m", "share_of_atoms": 0.25, "formation_energy_eV_per_atom": -3.293, "structure_is_from": "the Materials Project"}], "energy_above_that_mixture_meV_per_atom": 9}, "notes_on_the_results": {"notes": ["Another state ties with parallel spins, which are shown by convention.", "The lowest orders that were compared lie within 1 meV per magnetic atom of each other, so in this method the crystal would order only below about 10 K, if at all, unless other pairs of spins couple more strongly.", "Through its 6 O, Na1 shares edges with 6 Na, 4 Ca and 2 Np, and corners with 6 Np. Through its 6 O, Na2 shares edges with 6 Na, 2 Ca and 4 Np, and corners with 6 Ca. Through its 6 O, Ca shares edges with 6 Na, 2 Ca and 4 Np, and corners with 6 Na. Through its 6 O, Np shares edges with 6 Na, 4 Ca and 2 Np, and corners with 6 Na.", "The magnetic order is undecided, since the lowest states are too close to rank with confidence.", "The gap depends on the order: in r²SCAN+U and on the same k-points, another state, with opposed spins and no net moment, has a gap that is 0.34 eV wider.", "Occupations of the f shells' natural orbitals, out of 1 for each spin, with U = 1 eV on Np: Np, majority 1.00 × 2, 0.99, 0.19, 0.13, 0.11, 0.00 and minority 0.14, 0.10, 0.08, 0.04 × 2, 0.03, 0.00. These 5f orbitals are found without spin–orbit coupling, which would mix them, so the real states are combinations of them.", "The electrons with a U may settle in several states, and this is the lowest that a search found in this cell.", "The band gap is indirect, from the zone-boundary point k = (0.5, 0, 0) to the zone-boundary point k = (0.5, 0, −0.5). Both edges of the gap belong to the majority spin. The least direct gap within one spin lies at the zone-boundary point k = (0.5, 0, −0.5). Here k is in the reciprocal axes of the conventional cell."]}, "run_times": {"relaxation_and_ground_state": ["The learned potential PET-OMat, first guess at the structure, which DFT may not use (8 atoms): 10 s on 4 vCPUs (Intel Xeon).", "r²SCAN+U single point, 17 runs: from 11 s (8 atoms, 54 k-points, light settings) to 1.7 min (8 atoms, 80 k-points, spin-polarised) on 4 vCPUs (Intel Xeon), summing to 7.8 min.", "r²SCAN+U single point, 4 runs (spin-polarised): from 13 s (32 atoms, 18 k-points, light settings) to 34 s (8 atoms, 336 k-points) on 16 vCPUs, summing to 81 s.", "r²SCAN+U search for the lowest filling of the orbitals, 2 runs (8 atoms, 30 k-points, spin-polarised, light settings): 19 to 44 s each on 4 vCPUs (Intel Xeon).", "r²SCAN+U relaxation (8 atoms, 80 k-points, spin-polarised, 7 steps): 36 s on 16 vCPUs (Intel Xeon).", "r²SCAN+U single point with band energies, 2 runs (8 atoms, 360 k-points, spin-polarised): 12 s (bands at 136 k-points) and 14 s (bands at 10 k-points) on 16 vCPUs (AMD EPYC).", "r²SCAN+U single point with band energies (8 atoms, 54 k-points, bands at 16 k-points, spin-polarised): 26 s on 4 vCPUs (Intel Xeon).", "r²SCAN+U+SOC single point with band energies (8 atoms, 54 k-points, bands at 16 k-points): 99 s on 4 vCPUs (Intel Xeon).", "Together these used 83 vCPU-minutes."]}}